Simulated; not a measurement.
{"formula": "BaLaAuS3", "space_group": "Pnma", "property": "Bader charges", "method": {"name": "r²SCAN+rVV10, with Bader's analysis of the density", "program": "our DFT code", "known_error": "In our tests on over 100 crystals, our DFT code's and VASP's mean charges of an element differed by 0.01 e in the median, and by about 0.3 e at most, in perchlorates, where our DFT code's match a calculation with all the electrons."}, "notes": ["Sites are numbered by element in the order of the structure's list, and are given only where an element's atoms differ by 0.05 e or more.", "A Bader charge is not an oxidation state: in a salt it's usually smaller, and in an alloy it also counts how the atoms share the space.", "Our own script averages the atoms' charges, and gives any maximum of the density on a bond between two like atoms of a non-metal or metalloid to those atoms.", "The values leave out spin–orbit coupling.", "The remaining notes are on the crystal's structure and ground state.", "The gap in r²SCAN+rVV10 is typically 20 to 30% too narrow, by our tests."], "structure": {"cell": {"a": 11.899, "b": 4.282, "c": 11.757}, "sites": [["Ba", "4c", 0.1828, 0.25, 0.0103], ["La", "4c", 0.0061, 0.25, 0.326], ["Au", "4c", 0.2858, 0.25, 0.7486], ["S", "4c", 0.1117, 0.25, 0.5543], ["S", "4c", 0.288, 0.25, 0.3063], ["S", "4c", 0.4682, 0.25, 0.6496]], "relaxed_in": "r²SCAN+rVV10", "starting_structure": "a calculated one from the Open Quantum Materials Database"}, "values": {"mean_charges_e": {"Ba": 1.46, "La": 1.92, "Au": -0.1, "S": -1.1}, "charges_of_unlike_sites_e": {"S1": -1.28, "S2": -0.88, "S3": -1.13}, "mean_basin_volumes_Å3": {"Ba": 25.2, "La": 20.9, "Au": 22.9, "S": 26.9}}, "ground_state": {"method": "r²SCAN+rVV10", "program": "our DFT code", "energy_above_hull_meV_per_atom": 40, "magnetic_order": "none"}, "run_times": {"this_property": ["Our DFT code, r²SCAN+rVV10 single point with Bader charges (24 atoms, 84 k-points): 31 s on 16 vCPUs (Intel Xeon)."]}}